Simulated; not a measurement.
{"formula": "Na2NpO2Cl4", "space_group": "C2/m", "property": "relaxed structure and formation energy", "method": {"name": "r²SCAN", "program": "dft", "known_error": "On compounds of Pa to Cm in our tests, with or without rVV10, it missed over 50 measured formation enthalpies by 0.07 to 0.08 eV per atom and 147 volumes by 2.2% on average."}, "notes": ["A learned potential took the relaxation's first steps, and DFT finished it. No distortion of lower symmetry was looked for, except any that an order of spins or orbitals brings, so the crystal may be unstable against one.", "The values with spin–orbit coupling rest on a further run, with no atom moved and the spins started along c. All the others leave it out. With Pa to Cm we haven't tested the coupling's effect on the formation energy against measurement, and it can differ much between functionals and between programs.", "The hull is built from a list of measured and predicted phases of these elements, in the same method. Most of those were relaxed by a learned potential and then loosely by DFT, which in a few left the potential's cell as it was.", "In our tests the cohesive energies of Th to Cm missed by up to 1 eV per atom.", "The formation energy is relative to bcc Na, α-Np, O₂ molecules and Cl₂ molecules.", "Our list of phases has no other structure of this formula, so none was compared.", "A partly filled 5f shell has several states in r²SCAN, and a calculation can end in one that is up to 0.1 eV per atom above the lowest, with another gap and another ranking of the magnetic orders.", "The moments on neptunium are the spins alone, without the orbital moment, which opposes the spin and is usually as large or larger. The real moments on neptunium, and their order, may be quite different, or they may vanish.", "Neptunium has no stable isotope, so this crystal is radioactive.", "With spin–orbit coupling a gap in r²SCAN is usually too narrow, so it needn't be nearer the real one than the gap without.", "r²SCAN can choose the wrong magnetic order, or give one to a crystal that really has none."], "caution": "Some of these results are doubtful; see the notes after them.", "values": {"formation_energy_eV_per_atom": -2.232, "energy_above_hull_meV_per_atom": 35, "cohesive_energy_eV_per_atom": 4.16, "band_gap_eV": 1.21, "gap_is_direct": true, "least_direct_gap_eV": 1.21, "density_g_per_cm3": 3.65, "volume_Å3_per_atom": 23.08, "magnetic_order": "ferromagnetic", "kind_of_order_is_decided_in_this_method": false, "net_moment_μB_per_formula_unit": 1.0, "formation_energy_with_spin_orbit_eV_per_atom": -2.24, "band_gap_with_spin_orbit_eV": 0.85, "dimensions_of_bonding": 3, "is_polar": false, "nearest_neighbours_Å": {"Np–O": 1.74, "Np–Cl": 2.68, "Na–Cl": 2.93}, "neighbours": {"Na": "6 Cl (2 at 2.93, 2 at 2.99 and 2 at 3.01 Å)", "Np": "2 O at 1.74 Å (180° apart) and 4 Cl at 2.68 Å [NpO₂Cl₄ octahedron, uneven bonds, angles 86 to 94°]", "O": "1 Np at 1.74 Å", "Cl": "1 Np at 2.68 Å and 3 Na (1 at 2.93, 1 at 2.99 and 1 at 3.01 Å)"}, "shortest_distances_of_other_pairs_Å": {"Na–Np": 3.91}, "lowest_mixture_of_other_formulas": [{"formula": "NpO2Cl2", "space_group": "Pnma", "share_of_atoms": 0.556, "formation_energy_eV_per_atom": -2.403, "structure_is_by_analogy": true}, {"formula": "NaCl", "space_group": "Fm-3m", "share_of_atoms": 0.444, "formation_energy_eV_per_atom": -2.098, "structure_is_from": "the Materials Project"}], "energy_above_that_mixture_meV_per_atom": 35}, "structure": {"cell": {"a": 11.926, "b": 7.256, "c": 4.81, "beta": 93.69}, "sites": [["Na", "4i", 0.317, 0, 0.2633], ["Np", "2a", 0, 0, 0], ["O", "4i", 0.0901, 0, 0.7288], ["Cl", "8j", 0.1324, 0.2667, 0.2254]], "relaxed_in": "r²SCAN", "before_relaxation": {"source": "a calculated one from the Alexandria database", "space_group": "C2/m", "cell": {"a": 12.28, "b": 7.255, "c": 4.94, "beta": 94.91}, "sites": [["Na", "4i", 0.3126, 0, 0.2586], ["Np", "2a", 0, 0, 0], ["O", "4i", 0.0868, 0, 0.7299], ["Cl", "8j", 0.1325, 0.2652, 0.2202]]}}, "notes_on_the_results": {"notes": ["Another state ties with parallel spins, which are shown by convention.", "The lowest orders that were compared lie within 1 meV per magnetic atom of each other, so in this method the crystal would order only below about 10 K, if at all, unless other pairs of spins couple more strongly.", "Through its 6 Cl, Na shares edges with 6 Na and 1 Np, and corners with 4 Np. Through its 2 O and 4 Cl, Np shares edges with 2 Na, and corners with 8 Na.", "The magnetic order is undecided, since the lowest states are too close to rank with confidence.", "The gap depends on the order: in r²SCAN and on the same k-points, another state, with opposed spins and no net moment, has a gap that is 0.08 eV wider.", "The band gap is direct, at the zone-boundary point k = (0.5, 0.5, 0). Both edges of the gap belong to the majority spin. The conduction bands are as low at the zone-boundary point k = (0.5, 0.5, −0.5), to within 0.01 eV. r²SCAN puts the filled 5f levels of neptunium too high and the empty ones too low, so the real gap may be much wider than r²SCAN's, as it was by 1.5 to 2 eV in our tests of three dioxides. Here k is in the reciprocal axes of the conventional cell."]}, "run_times": {"relaxation_and_ground_state": ["The learned potential PET-OMat, first guess at the structure, which DFT may not use (9 atoms): 7 s on 4 vCPUs (Intel Xeon).", "r²SCAN single point, 10 runs: from 7 s (9 atoms, 30 k-points, light settings) to 31 s (9 atoms, 48 k-points, spin-polarised) on 4 vCPUs (Intel Xeon), summing to 3.1 min.", "r²SCAN single point, 10 runs (spin-polarised): from 8 s (18 atoms, 24 k-points, light settings) to 72 s (18 atoms, 128 k-points) on 16 vCPUs, summing to 3.8 min.", "r²SCAN relaxation (9 atoms, 48 k-points, spin-polarised, 8 steps): 58 s on 16 vCPUs (Intel Xeon).", "r²SCAN single point with band energies, 2 runs (9 atoms, 256 k-points, spin-polarised): 31 s (bands at 97 k-points) and 31 s (bands at 37 k-points) on 16 vCPUs (Intel Xeon).", "r²SCAN single point with band energies (9 atoms, 30 k-points, bands at 15 k-points, spin-polarised): 29 s on 4 vCPUs (Intel Xeon).", "r²SCAN+SOC single point with band energies, 2 runs (9 atoms, 30 k-points): 33 s (bands at 15 k-points) and 91 s (with a search for the band edges over many further k-points) on 16 vCPUs.", "Together these used 2.3 vCPU-hours."]}}